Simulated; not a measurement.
{"formula": "CrSeCl", "space_group": "P3m1", "property": "band gap", "method": {"name": "HSE06, without phonons or spin–orbit coupling", "program": "dft", "known_error": "In our tests on 44 magnetic insulators of 3d metals, HSE06 missed the measured gap, mostly an edge of absorption, by 0.7 eV on average, and was usually too wide."}, "notes": ["The least direct gap is taken within one spin.", "HSE06's band edges were sought on its k-mesh, at points where the ground state's bands lie at or near their edges, and where its own levels pointed to a narrower gap. So a place that symmetry doesn't fix is usually taken from those bands, and is only rough.", "Coordinates of k are in the reciprocal axes of the conventional cell.", "The remaining notes are on the crystal's structure and ground state.", "r²SCAN+rVV10 can choose the wrong magnetic order, or give one to a crystal that really has none."], "values": {"band_gap_eV": 2.44, "gap_type": "between opposite spins", "valence_top_at": "Γ", "conduction_bottom_at": "near k = (0.28, 0.28, 0)", "least_direct_gap_eV": 2.93, "least_direct_gap_at": "near k = (0.01, 0.26, 0.33)"}, "structure": {"cell": {"a": 3.522, "c": 5.99}, "sites": [["Cr", "1a", 0, 0, 0], ["Se", "1b", "1/3", "2/3", 0.2305], ["Cl", "1c", "2/3", "1/3", 0.7604]], "relaxed_in": "r²SCAN+rVV10", "starting_structure": "a calculated one from the Alexandria database"}, "ground_state": {"method": "r²SCAN+rVV10", "program": "dft", "energy_above_hull_meV_per_atom": 0, "band_gap_eV": 1.82, "magnetic_order": "ferromagnetic"}, "notes_on_the_results": {"notes": ["The valence top is in the minority spin, and the conduction bottom in the other."]}, "run_times": {"this_property": ["HSE06 single point with band energies (3 atoms, 144 k-points, bands at 5 k-points, spin-polarised): 21 s on 16 vCPUs (Intel Xeon)."]}}